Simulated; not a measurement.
{"formula": "Bi3O4F", "space_group": "R-3m", "property": "Seebeck coefficient against doping and temperature", "of": {"carriers": "holes"}, "method": {"name": "Boltzmann equation at a constant relaxation time, on HSE06's bands with spin–orbit coupling, as our own script fitted them to its levels and r²SCAN's", "program": "The DFT code and BoltzTraP2 26.3.1", "known_error": "In our only tests with gaps over 1 eV in r²SCAN, on three oxides and TiCoSb, whose gaps reach 2.2 eV, it fell short of all 14 measured coefficients, typically by a third. Our checks add no k-points between the lines that a note describes, so a value can occasionally be off by several times what they show, above all where many bands cross near an edge, as in a supercell."}, "notes": ["Each mass is that of one parabolic band with as many holes and the same conductivity or Seebeck coefficient.", "The values without an axis are for grains of all orientations side by side.", "While one sign of carrier conducts, the coefficient depends on how the relaxation time changes with energy, and not on its length. The second set of values has scattering in proportion to the density of states, which in doped crystals missed measurements by more, nearly always falling short, and sometimes had the wrong sign.", "Doping only moves the Fermi level in the static crystal's bands, which is crude at 10²¹ per cm³. Phonon drag and polarons are left out, and whether the crystal can be so doped or so heated isn't calculated.", "The remaining notes are on the crystal's structure and ground state.", "With spin–orbit coupling a gap in r²SCAN is usually too narrow, so it needn't be nearer the real one than the gap without."], "caution": "Some of these results are doubtful; see the notes after them.", "structure": {"cell": {"a": 3.927, "c": 28.247}, "sites": [["Bi", "3a", 0, 0, 0], ["Bi", "6c", 0, 0, 0.2249], ["O", "6c", 0, 0, 0.0931], ["O", "6c", 0, 0, 0.3], ["F", "3b", 0, 0, 0.5]], "relaxed_in": "r²SCAN", "starting_structure": "a calculated one from the Alexandria database"}, "values": {"net_doping_per_cm3": [1e+18, 1e+19, 1e+20, 1e+21], "seebeck_coefficient_microvolt_per_K": {"300 K": [725, 527, 331, 150], "600 K": [801, 602, 404, 209], "900 K": [835, 636, 438, 240]}, "seebeck_coefficient_with_scattering_by_density_of_states_microvolt_per_K": {"300 K": [668, 470, 274, 103], "600 K": [770, 572, 375, 190], "900 K": [821, 623, 425, 232]}, "seebeck_coefficient_by_axis_microvolt_per_K": {"a": {"300 K": [737, 538, 342, 160], "600 K": [810, 611, 413, 217], "900 K": [840, 641, 443, 244]}, "c": {"300 K": [686, 488, 290, 100], "600 K": [753, 554, 356, 161], "900 K": [802, 604, 406, 212]}}, "conductivity_over_relaxation_time_1e18_per_ohm_m_s": {"300 K": [0.012, 0.12, 1.2, 11], "600 K": [0.0097, 0.097, 0.96, 9.1], "900 K": [0.0082, 0.082, 0.81, 7.8]}, "conductivity_over_relaxation_time_by_axis_1e18_per_ohm_m_s": {"a": {"300 K": [0.015, 0.14, 1.4, 14], "600 K": [0.012, 0.12, 1.2, 12], "900 K": [0.011, 0.11, 1.1, 10]}, "c": {"300 K": [0.0083, 0.082, 0.8, 5.9], "600 K": [0.0044, 0.044, 0.44, 3.6], "900 K": [0.0031, 0.031, 0.3, 2.7]}}, "fermi_level_below_the_valence_band_top_eV": {"300 K": [-0.15, -0.09, -0.03, 0.04], "600 K": [-0.37, -0.25, -0.13, 0.0], "900 K": [-0.6, -0.42, -0.24, -0.05]}, "conductivity_mass_in_electron_masses": {"300 K": [2.3, 2.3, 2.3, 2.5], "600 K": [2.9, 2.9, 2.9, 3.1], "900 K": [3.5, 3.5, 3.5, 3.6]}, "seebeck_mass_in_electron_masses": {"300 K": [6.0, 6.0, 6.0, 6.1], "600 K": [5.4, 5.4, 5.4, 5.2], "900 K": [4.7, 4.7, 4.7, 4.5]}, "highest_power_factor_over_relaxation_time_1e10_W_per_m_K2_s": {"300 K": 25, "600 K": 40, "900 K": 45}, "doping_at_that_power_factor_per_cm3": {"300 K": 9e+20, "600 K": 1e+21, "900 K": 1e+21}, "seebeck_coefficient_at_that_power_factor_microvolt_per_K": {"300 K": 158, "600 K": 209, "900 K": 240}, "gap_of_these_bands_eV": 3.12}, "ground_state": {"method": "r²SCAN", "program": "dft", "energy_above_hull_meV_per_atom": 32, "magnetic_order": "none"}, "notes_on_the_results": {"notes": ["The bands are r²SCAN's, corrected by a fit to HSE06's own levels at 44 k-points. Near the edges the fit misses a point that is left out of it by about 2 meV, on average.", "The bands have a gap of 3.12 eV, against a gap of 2.44 eV in r²SCAN with spin–orbit coupling.", "Within 0.3 eV of their top, the valence bands have maxima at the zone-boundary point k = (0.5, 0, 0.5) (3 valleys) and at Γ (one valley). Here k is in the reciprocal axes of the conventional cell. Valleys with a barrier of under 15 meV between them count as one. Where two bands cross, the interpolation can make the crossing look like a valley.", "The sums count the calculated bands' states within 1.2 eV of the band edges, with BoltzTraP2's limit on the Fermi function's argument (fd._FD_XMAX) set to 60. For the second set, our script finds the mean squared velocity at each energy in bins of 0.005 meV, on up to eight randomly shifted k-meshes.", "BoltzTraP2 interpolated the bands from 1,598 k-points that symmetry leaves distinct, and misses further points near the edges by about 1 meV. The crystal's lattice planes lie up to 9.4 Å apart, so each k-point near a band edge was put on a line of 16 across the zone, at right angles to those planes. As a check, the sums were repeated with lines of half as many, and with a Fourier series that is smoother from one line to the next, each time with other random shifts. That changes the given tables of Seebeck coefficients and conductivities by 1% or less, with a coefficient's size taken as at least 86 μV/K and at most 500.", "The highest power factor is sought among the dopings of 10¹⁷ to 10²¹ per cm³ that give the coefficient the carriers' own sign, and leave the Fermi level within 0.5 eV of the gap. At 600 and 900 K it is still rising at one of those limits.", "The remaining notes are on the crystal's structure and ground state.", "Another structure of this formula, one from the Materials Project in space group P2/c, lies 18 meV per atom below the crystal.", "Without spin–orbit coupling, a wide gap in r²SCAN of an oxide of Bi is typically within about 10% of the measured edge of absorption."]}, "run_times": {"this_property": ["r²SCAN+SOC single point with band energies, 3 runs (8 atoms, 100 k-points): from 8 s (bands at 48 k-points) to 21 s (bands at 135 k-points) on 16 vCPUs (Intel Xeon), summing to 41 s.", "r²SCAN+SOC single point with band energies, 2 runs (8 atoms, 100 k-points): 13 s (bands at 5 k-points) and 18 s (bands at 8 k-points) on 4 vCPUs (Intel Xeon).", "Gaussian-process model of a hybrid's correction to the bands, 3 runs: 1 to 2 s each on 4 vCPUs (Intel Xeon), summing to 4 s.", "HSE06+SOC single point with band energies, 2 runs (8 atoms, 49 k-points, light settings): 38 s (bands at 16 k-points) and 4.8 min (bands at 20 k-points) on 16 vCPUs.", "r²SCAN+SOC single point with band energies, 8 runs (8 atoms, 100 k-points): from 15 s (bands at 168 k-points) to 44 s (bands at 169 k-points) on 16 vCPUs (Intel Xeon), summing to 4.0 min.", "BoltzTraP2, band interpolation and Boltzmann transport, 3 runs (8 atoms, 5 bands): from 14 s (806 irreducible k-points) to 29 s (1,598 irreducible k-points) on 4 vCPUs, summing to 65 s.", "BoltzTraP2, band interpolation and search for valleys (8 atoms, 5 bands, 256 irreducible k-points): 4 s on 4 vCPUs (Intel Xeon).", "Together these used 2.8 vCPU-hours."]}}